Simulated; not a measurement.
{"material": "amorphous SiO₂/largely crystalline HfO₂ with an oxide layer of 75% V and 25% Tc", "family": "dipole layers between amorphous silica and largely crystalline hafnia", "design": {"dopant": "Tc", "codopant": "V", "share": 75}, "added_cations_1e14_per_cm2": {"Tc": 1.81, "V": 5.44}, "method": "Learned potentials made this structure. NEP89 quenched the two films, and PET-MAD relaxed them, and then, with every mass set to 25 u, melted the middle of the stack at 5000 K, held it at 3200 K for 4.5 ps, cooled it to 1400 K in 9 ps and then to 100 K, and relaxed it. r²SCAN at 500 eV (PAW, Γ point, dipole correction) then relaxed it for up to 12 steps, towards 0.12 eV/Å. Atoms tagged 0 stayed where the potentials put them, and those tagged 2 moved as one body. The undoped stacks' and crystalline oxides' values were calculated beforehand in the DFT code, with the same PAW files. A threshold shift is the vacuum step of a blank, which is the same stack with a layer of HfO₂, less this stack's. In trials with Tc alone, no chain of bonds joined the silica to the hafnia in 8 of 11 cells. The shift of such a cell is that of two separate faces with the oxide between them, and not of a bonded gate stack.", "check_against_measurements": "This method missed its check: for six elements, differences between mean shifts were 0.32 V off, where 0.25 was allowed and predicting no change gives 0.44. That supports a large change's direction, and not its size. The other quantities are unchecked. No measured shift was compared for Tc. No measured shift was compared for V.", "limits": "There is no silicon channel, gate metal or fixed charge, and the layer was put at the interface by hand. The potentials have no explicit long-range electrostatics. PET-MAD's energies favour large dipoles more than r²SCAN's do, so it probably exaggerates differences between layers. The slab's free faces can set its gap. The melt's height is fixed by an assumed volume for each oxide, which the added thickness mostly repeats.", "note": "This is one small glass. Its step scatters from glass to glass by 0.6 to 1.2 V, depending on the layer, so only the mean of many is a prediction. A state's shares are as the DFT code divides it among the atoms, and another division would give other shares.", "zero_of_the_shifts": "The blank only adds HfO₂ to HfO₂, which should shift nothing, yet its vacuum step lies 0.26 ± 0.05 V from that of the stack with no layer, for an unknown cause. So the zero of these shifts is unsure by about that much, and those from the blank were mostly more negative than the measured ones. This layer's mean shift is negative from the blank and positive from the stack with no layer, so the calculation doesn't show which way it moves a threshold.", "r2SCAN": {"vacuum_step_hafnia_less_silica_eV": -1.857, "slab_gap_eV": 1.788, "highest_filled_state_shares": {"O": 0.96, "Si": 0.0, "Hf": 0.04, "V": 0.0, "Tc": 0.0}, "lowest_empty_state_shares": {"O": 0.3, "Si": 0.0, "Hf": 0.03, "V": 0.52, "Tc": 0.15}, "threshold_shift_V": 0.396, "largest_force_left_eV_per_angstrom": 0.086, "dopants": {"Tc": {"effective_coordination_number": 4.0, "oxygen_bond_angstrom": 1.733, "share_of_its_oxygens_on_Si": 0.0, "share_of_its_oxygens_on_Hf": 0.5}, "V": {"effective_coordination_number": 4.02, "oxygen_bond_angstrom": 1.743, "share_of_its_oxygens_on_Si": 0.04, "share_of_its_oxygens_on_Hf": 0.83}}, "Si_O_Si_bridges": 48, "oxygens_on_one_Si": 1, "O_O_bonds": 0}, "structure_from_the_learned_potentials": {"cell_angstrom": [10.5, 10.5, 31.0], "elements": "O Si O O O O O O O O O O O Si Si Si O O Si Si O O O O Si Si O Si Si O Si O Si O O O O Si O Si Si O O O Si O O O O O Si O O O O O O O Si O Si O Si O O Si Si Si Si O O O Hf O O Hf Hf O O O O O O O O O O O O Hf O O O Hf O Hf O O O O O O Hf O Hf O O Hf Hf Hf O O Hf O O O Hf Hf O O O O Hf O Hf Hf O Hf O Hf O Hf O O Hf Hf O O O Hf O O O Hf O O O O V O O O V O Tc O O Tc O O V O O O V O O V O O O V O O", "tags": "011001110001000011001101111100011001001110000010100101100001111000110011111211222221112122211112112122211122112122221122112121221122211222111212111111111111111111111111111111", "positions_angstrom": [[9.02, 7.674, 6.258], [8.008, 8.033, 12.566], [3.171, 6.99, 10.901], [6.569, 7.898, 8.868], [5.704, 0.952, 7.91], [3.201, 8.812, 12.725], [7.125, 6.649, 12.582], [2.587, 1.781, 9.849], [7.184, 9.766, 6.32], [5.627, 4.313, 5.692], [6.888, 3.154, 7.577], [1.15, 2.953, 11.723], [9.786, 10.264, 6.218], [10.114, 6.482, 6.596], [3.222, 9.884, 6.538], [6.782, 3.162, 5.949], [9.615, 7.686, 12.949], [1.757, 6.813, 13.173], [4.653, 4.762, 6.958], [9.652, 3.538, 6.233], [5.61, 6.076, 10.53], [0.605, 7.257, 10.8], [3.261, 10.345, 8.09], [5.783, 2.831, 9.938], [5.825, 5.843, 12.113], [1.883, 6.587, 10.033], [2.163, 9.792, 10.363], [0.32, 6.811, 12.36], [9.175, 4.836, 8.855], [6.327, 1.685, 5.458], [5.993, 0.391, 6.386], [7.045, 10.322, 10.087], [3.162, 10.0, 11.66], [0.166, 2.249, 6.091], [3.303, 5.57, 6.533], [10.481, 5.219, 12.377], [5.41, 5.811, 7.924], [2.508, 6.942, 6.95], [4.68, 10.176, 11.106], [5.484, 2.933, 11.531], [7.684, 8.908, 9.56], [2.224, 7.022, 8.543], [3.272, 8.268, 6.458], [9.987, 6.098, 8.188], [8.67, 9.215, 6.749], [1.891, 0.118, 5.917], [8.267, 8.223, 10.907], [4.352, 3.371, 7.794], [6.195, 1.568, 12.076], [10.084, 5.055, 5.786], [0.534, 0.724, 6.62], [9.686, 4.154, 10.218], [1.067, 7.062, 6.239], [2.623, 0.865, 12.349], [6.071, 4.237, 12.284], [8.748, 9.251, 8.37], [8.274, 3.358, 5.377], [9.363, 3.619, 7.816], [5.638, 2.512, 8.383], [3.878, 3.055, 11.747], [6.206, 0.064, 11.448], [4.519, 6.398, 12.961], [0.491, 4.303, 11.144], [4.597, 10.316, 5.818], [0.81, 0.624, 8.25], [6.348, 6.304, 9.124], [2.546, 2.199, 11.43], [3.188, 7.214, 12.5], [2.168, 0.381, 9.14], [7.698, 5.417, 9.119], [6.938, 9.59, 12.58], [1.645, 4.982, 10.2], [9.177, 10.227, 21.321], [9.003, 1.748, 16.344], [5.051, 9.373, 19.892], [2.026, 0.809, 25.19], [7.577, 2.229, 20.003], [0.3, 8.943, 21.92], [3.775, 7.208, 25.622], [3.775, 10.015, 25.563], [7.274, 10.017, 25.57], [7.277, 1.958, 25.621], [3.776, 4.765, 25.568], [2.088, 1.195, 20.141], [6.924, 3.488, 21.618], [2.485, 9.159, 19.76], [9.016, 4.812, 23.614], [7.592, 0.866, 21.377], [9.025, 7.533, 23.807], [9.025, 0.811, 25.193], [5.524, 10.06, 23.609], [3.189, 2.255, 17.918], [1.928, 4.816, 16.989], [0.449, 2.524, 20.308], [5.367, 7.071, 20.938], [2.026, 6.06, 25.195], [0.386, 3.65, 22.009], [8.892, 9.417, 16.641], [9.015, 10.06, 23.609], [0.273, 6.202, 21.784], [7.274, 4.768, 25.576], [5.525, 4.812, 23.614], [5.527, 0.81, 25.194], [9.143, 3.619, 20.166], [2.688, 5.656, 18.701], [1.064, 6.951, 18.847], [3.776, 1.956, 25.621], [0.277, 3.396, 24.095], [9.176, 5.122, 21.524], [1.93, 5.166, 21.631], [2.023, 4.807, 23.612], [4.973, 4.414, 17.05], [3.778, 8.645, 24.092], [2.027, 2.281, 23.803], [5.526, 7.533, 23.809], [2.023, 10.056, 23.608], [7.992, 7.789, 16.138], [5.502, 4.841, 21.3], [0.274, 10.015, 25.56], [0.277, 7.208, 25.621], [3.763, 4.054, 21.982], [4.243, 4.41, 19.361], [0.276, 8.645, 24.091], [7.666, 8.632, 21.592], [7.276, 3.401, 24.098], [2.601, 0.262, 18.374], [7.277, 7.209, 25.623], [3.777, 3.396, 24.094], [7.424, 0.648, 18.375], [9.586, 0.316, 17.745], [0.278, 1.956, 25.62], [9.024, 6.062, 25.198], [5.528, 2.283, 23.809], [6.74, 6.309, 16.752], [1.793, 10.158, 21.541], [5.527, 6.061, 25.199], [9.026, 2.284, 23.807], [0.275, 4.766, 25.566], [7.731, 8.327, 14.26], [6.058, 9.758, 18.091], [9.738, 9.162, 19.319], [2.026, 7.53, 23.805], [4.314, 6.864, 18.182], [7.275, 8.65, 24.095], [9.497, 1.156, 19.668], [1.6, 4.283, 19.829], [1.167, 2.695, 15.306], [2.986, 6.561, 20.569], [7.148, 7.39, 20.552], [4.238, 10.188, 17.545], [7.331, 6.015, 21.768], [5.534, 2.198, 19.436], [9.968, 7.466, 18.884], [0.999, 10.493, 17.366], [0.667, 3.627, 16.598], [9.456, 6.996, 17.363], [7.072, 0.859, 15.042], [7.351, 2.476, 16.355], [5.639, 2.039, 16.79], [7.032, 8.098, 18.938], [5.661, 5.75, 17.916], [7.575, 3.293, 17.878], [0.238, 0.991, 21.793], [4.914, 10.09, 14.273], [3.959, 8.258, 20.488], [9.815, 4.51, 16.151], [7.282, 3.663, 15.201], [6.45, 9.884, 14.547], [0.373, 2.635, 18.037], [3.559, 8.931, 21.992], [6.516, 5.425, 19.375], [4.662, 2.964, 18.199], [6.336, 8.982, 16.245], [8.913, 6.617, 20.006]]}, "structure_after_r2SCAN": {"cell_angstrom": [10.5, 10.5, 31.0], "elements": "O Si O O O O O O O O O O O Si Si Si O O Si Si O O O O Si Si O Si Si O Si O Si O O O O Si O Si Si O O O Si O O O O O Si O O O O O O O Si O Si O Si O O Si Si Si Si O O O Hf O O Hf Hf O O O O O O O O O O O O Hf O O O Hf O Hf O O O O O O Hf O Hf O O Hf Hf Hf O O Hf O O O Hf Hf O O O O Hf O Hf Hf O Hf O Hf O Hf O O Hf Hf O O O Hf O O O Hf O O O O V O O O V O Tc O O Tc O O V O O O V O O V O O O V O O", "tags": "011001110001000011001101111100011001001110000010100101100001111000110011111211222221112122211112112122211122112122221122112121221122211222111212111111111111111111111111111111", "positions_angstrom": [[9.02, 7.674, 6.258], [8.045, 8.043, 12.566], [3.189, 7.03, 10.905], [6.569, 7.898, 8.868], [5.704, 0.952, 7.91], [3.245, 8.828, 12.751], [7.119, 6.688, 12.626], [2.608, 1.777, 9.848], [7.184, 9.766, 6.32], [5.627, 4.313, 5.692], [6.888, 3.154, 7.577], [1.169, 2.941, 11.72], [9.786, 10.264, 6.218], [10.114, 6.482, 6.596], [3.222, 9.884, 6.538], [6.782, 3.162, 5.949], [9.652, 7.673, 12.933], [1.781, 6.831, 13.168], [4.653, 4.762, 6.958], [9.652, 3.538, 6.233], [5.625, 6.097, 10.542], [0.627, 7.247, 10.794], [3.261, 10.345, 8.09], [5.795, 2.831, 9.938], [5.844, 5.857, 12.121], [1.914, 6.588, 10.035], [2.178, 9.799, 10.375], [0.354, 6.8, 12.347], [9.175, 4.836, 8.855], [6.327, 1.685, 5.458], [5.993, 0.391, 6.386], [7.065, 10.32, 10.103], [3.188, 10.002, 11.663], [0.166, 2.249, 6.091], [3.303, 5.57, 6.533], [10.523, 5.21, 12.375], [5.41, 5.811, 7.924], [2.508, 6.942, 6.95], [4.713, 10.153, 11.126], [5.499, 2.946, 11.528], [7.686, 8.905, 9.559], [2.224, 7.022, 8.543], [3.272, 8.268, 6.458], [9.987, 6.098, 8.188], [8.67, 9.215, 6.749], [1.891, 0.118, 5.917], [8.27, 8.216, 10.908], [4.352, 3.371, 7.794], [6.196, 1.575, 12.082], [10.084, 5.055, 5.786], [0.534, 0.724, 6.62], [9.712, 4.169, 10.215], [1.067, 7.062, 6.239], [2.672, 0.874, 12.351], [6.099, 4.251, 12.275], [8.748, 9.251, 8.37], [8.274, 3.358, 5.377], [9.363, 3.619, 7.816], [5.638, 2.512, 8.383], [3.894, 3.074, 11.743], [6.232, 0.068, 11.464], [4.53, 6.392, 12.968], [0.52, 4.295, 11.136], [4.597, 10.316, 5.818], [0.81, 0.624, 8.25], [6.348, 6.304, 9.124], [2.572, 2.202, 11.425], [3.216, 7.232, 12.507], [2.168, 0.381, 9.14], [7.698, 5.417, 9.119], [6.986, 9.62, 12.613], [1.689, 4.983, 10.218], [9.599, 10.409, 21.364], [9.396, 1.798, 16.339], [5.444, 9.512, 19.935], [2.46, 0.996, 25.247], [8.006, 2.404, 20.046], [0.734, 9.14, 21.968], [4.21, 7.395, 25.679], [4.209, 10.202, 25.62], [7.708, 10.204, 25.627], [7.711, 2.145, 25.678], [4.21, 4.953, 25.625], [2.5, 1.372, 20.18], [7.394, 3.673, 21.707], [2.883, 9.333, 19.822], [9.45, 4.999, 23.671], [8.023, 1.045, 21.419], [9.459, 7.72, 23.864], [9.459, 0.998, 25.25], [5.958, 10.247, 23.666], [3.59, 2.4, 17.946], [2.369, 4.987, 16.978], [0.866, 2.704, 20.335], [5.771, 7.235, 21.0], [2.46, 6.247, 25.252], [0.832, 3.821, 22.05], [9.233, 9.502, 16.672], [9.449, 10.248, 23.665], [0.694, 6.368, 21.829], [7.708, 4.955, 25.633], [5.959, 4.999, 23.67], [5.961, 0.998, 25.251], [9.569, 3.796, 20.211], [3.066, 5.841, 18.724], [1.414, 7.099, 18.873], [4.21, 2.143, 25.677], [0.711, 3.584, 24.152], [9.59, 5.296, 21.586], [2.352, 5.332, 21.68], [2.458, 4.995, 23.669], [5.492, 4.467, 17.06], [4.212, 8.833, 24.148], [2.461, 2.468, 23.86], [5.96, 7.72, 23.866], [2.457, 10.244, 23.664], [8.311, 7.893, 16.139], [5.966, 5.02, 21.391], [0.708, 10.202, 25.617], [0.711, 7.395, 25.677], [4.199, 4.248, 22.023], [4.648, 4.591, 19.312], [0.71, 8.832, 24.147], [8.075, 8.815, 21.656], [7.71, 3.588, 24.154], [2.973, 0.439, 18.408], [7.711, 7.396, 25.68], [4.211, 3.584, 24.151], [7.832, 0.766, 18.434], [9.946, 0.395, 17.783], [0.712, 2.144, 25.676], [9.459, 6.249, 25.255], [5.962, 2.47, 23.865], [7.15, 6.41, 16.864], [2.216, 10.356, 21.603], [5.961, 6.248, 25.255], [9.46, 2.472, 23.863], [0.709, 4.953, 25.622], [7.868, 8.38, 14.273], [6.433, 9.906, 18.135], [10.095, 9.306, 19.362], [2.46, 7.718, 23.862], [4.725, 6.966, 18.176], [7.71, 8.837, 24.151], [9.921, 1.331, 19.682], [2.037, 4.452, 19.861], [1.73, 2.74, 15.388], [3.379, 6.748, 20.584], [7.542, 7.569, 20.629], [4.6, 10.3, 17.629], [7.75, 6.206, 21.873], [5.965, 2.401, 19.511], [10.317, 7.608, 18.912], [1.363, 10.65, 17.424], [1.147, 3.762, 16.57], [9.78, 7.109, 17.414], [7.349, 0.904, 15.096], [7.743, 2.503, 16.411], [6.039, 2.05, 16.926], [7.426, 8.253, 19.022], [6.054, 5.824, 18.006], [8.015, 3.385, 17.894], [0.649, 1.179, 21.827], [5.099, 10.139, 14.452], [4.329, 8.429, 20.544], [10.307, 4.572, 15.979], [7.652, 3.65, 15.221], [6.656, 9.951, 14.598], [0.766, 2.871, 18.037], [3.979, 9.102, 22.053], [6.928, 5.541, 19.477], [5.077, 3.1, 18.235], [6.666, 9.059, 16.325], [9.298, 6.777, 20.081]]}, "run_times": ["melt and quench of 2 cells with the learned potential PET-MAD, 64 runs (174 atoms): 2,580 to 5,944 s each on 4 vCPUs (AMD EPYC, Intel Xeon).", "r²SCAN relaxation, 127 runs (174 atoms): 127 to 1,290 s each on 16 vCPUs (AMD EPYC, Intel Xeon).", "HSE06 single point, 4 runs (174 atoms): 1,443 to 2,003 s each on 16 vCPUs (Intel Xeon)."]}